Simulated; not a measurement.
{"material": "amorphous Si₉₅P₅ oxide", "family": "silicate glasses and oxynitrides", "design": {"base": "Si", "second": "P", "second_percent": 5, "third": null, "third_percent": 0, "fourth": null, "fourth_percent": 0, "nitrogen": 0}, "nominal_atomic_percent": {"O": 66.94, "P": 1.65, "Si": 31.4}, "method": "One cell of this glass, which learned potentials quenched from the melt and DFT then relaxed. One cell's values scatter about the glass's. Springs kept the hot anions from pairing. So fast a quench leaves more disorder than a real glass has, and the composition may really crystallise or unmix. VASP then calculated the cells in r²SCAN+rVV10 at one k-point, without spin. A cell counts as relaxed if no force is over 0.15 eV/Å. A learned potential proposes how the ions follow a strain or a field, and directions in which it slides are pinned. That can leave one cell's modulus a fifth too high. The moduli are Voigt's averages, an upper bound. Neighbours are counted within 1.32 times the cation's usual distance to its three nearest anions, and their means are over the cations. The mean bond length averages each kind of bond's median. The formation energy is from the elements' crystals and molecules, whose runs had their own cutoff and k-meshes, with no correction. The electrons' responses are plain r²SCAN's. The spectrum is of independent electrons on a finer mesh, with the empty bands raised by HSE06's shift. Tauc's line is fitted where α is 30,000 to 200,000 per cm, and no gap is given where it ends well below the cells' lowest transitions. The index is at 633 nm, from ε∞ in a finite field, with that spectrum's dispersion.", "check_against_measurements": {"summary": "Against measurements on dense films and bulk glasses of oxides and oxynitrides, this method's mean error, and its root-mean-square error in a change, were: density 1% low and 5% (45 cases); Young's modulus 18% low and 21% (29 cases); index 1% high and 3% (34 cases); dielectric constant κ 3% low and 37% (76 cases); Tauc gap 13% low and 23% (31 cases, and 1 with no value). Over amorphous materials of all sorts, they were 1% high and 2% for 50 bond lengths, and 1% high and 13% for 53 coordination numbers. No formation energy or thermal conductivity was compared.", "properties": {"density": {"bar": "met", "least_change_taken_as_resolved": "12%"}, "Young's modulus": {"bar": "missed, with an error in a change of 21% (23% among films), against a bar of 11% and 64% for predicting no change", "least_change_taken_as_resolved": "26%"}, "refractive index": {"bar": "missed, with an error in a change of 4.1% among films, against a bar of 3.5% and 19% for predicting no change", "least_change_taken_as_resolved": "7%"}, "dielectric constant κ": {"bar": "missed, with an error in a change of 37% (45% among films), against a bar of 15% and 90% for predicting no change", "least_change_taken_as_resolved": "57%"}, "Tauc gap": {"bar": "missed, with an error in a change of 23%, against a bar of 9% and 39% for predicting no change", "least_change_taken_as_resolved": "26%"}, "mean bond length": {"bar": "missed, with an error in a change of 2.7% among films, against a bar of 2% and 22% for predicting no change", "least_change_taken_as_resolved": "4%"}, "mean coordination number": {"bar": "missed, with an error in a change of 13% (15% among films), against a bar of 10% and 69% for predicting no change", "least_change_taken_as_resolved": "17%"}}}, "atoms_in_the_cell": {"O": 67, "P": 2, "Si": 31}, "density_g_per_cm3": 2.262, "youngs_modulus_gpa": 73.178, "mean_coordination": 4.0, "mean_bond_length_angstrom": 1.62, "formation_energy_ev_per_atom": -2.916, "bulk_modulus_gpa": 47.759, "shear_modulus_gpa": 29.398, "failures": [], "structure_from_the_learned_potential": {"cubic_cell_side_angstrom": 11.379, "positions_angstrom": {"O": [[10.551, 5.803, 7.98], [2.658, 0.236, 5.26], [0.426, 1.824, 5.561], [3.409, 5.936, 10.531], [1.878, 6.708, 3.965], [2.866, 9.218, 4.068], [6.632, 5.914, 11.254], [6.713, 8.462, 0.066], [3.5, 2.936, 10.238], [1.303, 0.416, 10.054], [6.301, 4.105, 6.169], [2.2, 10.483, 7.889], [6.055, 2.518, 10.51], [2.34, 5.65, 1.6], [8.493, 3.05, 10.718], [1.59, 8.407, 6.143], [10.264, 9.054, 1.497], [10.449, 4.721, 10.438], [10.334, 7.318, 10.011], [1.462, 6.955, 9.235], [5.106, 8.709, 6.906], [7.43, 5.958, 4.419], [0.687, 10.912, 1.257], [0.135, 8.972, 8.293], [11.161, 1.906, 2.325], [0.703, 8.938, 10.904], [8.579, 5.221, 6.621], [10.942, 2.188, 11.046], [8.143, 0.976, 9.124], [7.233, 2.994, 8.257], [5.809, 4.946, 8.843], [4.512, 3.027, 7.75], [0.568, 4.389, 3.093], [3.857, 0.341, 9.424], [9.292, 1.603, 6.519], [4.113, 11.31, 2.992], [7.177, 10.184, 6.579], [4.647, 6.919, 1.199], [8.564, 8.153, 7.251], [0.661, 11.366, 3.725], [7.442, 9.599, 9.023], [6.715, 8.486, 4.591], [9.129, 7.865, 3.529], [4.661, 9.231, 9.888], [9.855, 3.853, 1.504], [10.622, 3.854, 6.61], [2.433, 4.557, 8.495], [0.234, 8.711, 3.835], [0.302, 10.683, 6.21], [9.887, 3.078, 4.217], [8.297, 5.762, 9.308], [6.176, 6.514, 6.646], [10.67, 1.147, 8.663], [6.063, 10.908, 10.767], [9.271, 10.569, 7.676], [10.322, 10.929, 10.822], [6.15, 7.39, 9.074], [4.553, 4.288, 0.786], [4.628, 1.738, 1.059], [11.284, 6.735, 2.205], [10.672, 6.133, 5.445], [3.785, 6.739, 8.003], [5.03, 10.474, 5.122], [6.998, 7.195, 2.253], [3.557, 10.822, 0.499], [2.249, 1.882, 8.13], [2.259, 1.372, 1.974]], "P": [[8.145, 9.503, 7.626], [10.139, 5.347, 6.549]], "Si": [[2.771, 6.047, 9.065], [0.344, 8.05, 9.601], [10.551, 8.078, 2.784], [0.83, 0.715, 2.311], [5.244, 7.315, 7.681], [2.36, 0.411, 8.825], [10.36, 2.541, 5.693], [9.272, 0.796, 7.948], [7.452, 2.332, 9.721], [7.592, 7.421, 3.72], [6.306, 9.356, 10.17], [3.164, 3.116, 8.656], [1.032, 0.365, 5.234], [6.014, 9.391, 5.741], [4.45, 10.733, 10.538], [1.632, 8.231, 4.514], [3.641, 0.612, 1.627], [5.936, 3.755, 7.713], [11.14, 9.902, 0.432], [6.222, 7.145, 0.872], [3.623, 10.633, 4.367], [4.702, 2.903, 11.329], [6.759, 5.977, 9.656], [1.181, 5.864, 2.736], [3.7, 5.682, 0.716], [11.128, 0.831, 10.183], [9.884, 5.877, 9.465], [7.14, 5.472, 5.909], [9.941, 3.443, 11.304], [10.71, 3.367, 2.816], [1.061, 9.586, 7.131]]}}, "structure_relaxed_by_dft": {"cubic_cell_side_angstrom": 11.374, "positions_angstrom": {"O": [[10.543, 5.795, 7.985], [2.684, 0.243, 5.314], [0.421, 1.825, 5.547], [3.408, 5.936, 10.516], [1.886, 6.705, 3.959], [2.876, 9.219, 4.103], [6.614, 5.912, 11.25], [6.705, 8.459, 0.071], [3.487, 2.925, 10.23], [1.296, 0.398, 10.025], [6.296, 4.119, 6.17], [2.205, 10.455, 7.884], [6.048, 2.538, 10.494], [2.321, 5.647, 1.585], [8.51, 2.987, 10.728], [1.568, 8.387, 6.145], [10.253, 9.043, 1.49], [10.431, 4.704, 10.428], [10.325, 7.31, 10.016], [1.454, 6.951, 9.22], [5.083, 8.704, 6.879], [7.44, 5.954, 4.42], [0.661, 10.917, 1.253], [0.12, 8.973, 8.295], [11.136, 1.893, 2.376], [0.703, 8.937, 10.9], [8.591, 5.218, 6.615], [10.971, 2.181, 11.067], [8.076, 0.963, 9.078], [7.267, 3.054, 8.273], [5.782, 4.96, 8.835], [4.528, 3.005, 7.759], [0.568, 4.384, 3.101], [3.86, 0.339, 9.407], [9.281, 1.596, 6.505], [4.051, 11.33, 2.994], [7.183, 10.147, 6.595], [4.632, 6.921, 1.199], [8.607, 8.141, 7.276], [0.761, 11.361, 3.715], [7.46, 9.579, 9.026], [6.719, 8.481, 4.588], [9.13, 7.859, 3.528], [4.652, 9.22, 9.875], [9.853, 3.846, 1.508], [10.621, 3.849, 6.621], [2.439, 4.549, 8.476], [0.244, 8.714, 3.82], [0.311, 10.685, 6.203], [9.865, 3.103, 4.23], [8.279, 5.76, 9.306], [6.208, 6.532, 6.66], [10.624, 1.179, 8.677], [6.066, 10.897, 10.746], [9.273, 10.564, 7.678], [10.305, 10.922, 10.805], [6.137, 7.404, 9.072], [4.534, 4.288, 0.786], [4.64, 1.729, 1.048], [11.274, 6.727, 2.206], [10.694, 6.125, 5.458], [3.78, 6.735, 7.991], [5.059, 10.485, 5.095], [6.988, 7.186, 2.256], [3.56, 10.814, 0.491], [2.244, 1.872, 8.111], [2.24, 1.405, 1.895]], "P": [[8.165, 9.484, 7.635], [10.148, 5.342, 6.555]], "Si": [[2.764, 6.041, 9.05], [0.338, 8.045, 9.599], [10.547, 8.074, 2.779], [0.836, 0.728, 2.3], [5.236, 7.318, 7.671], [2.362, 0.4, 8.805], [10.351, 2.544, 5.693], [9.244, 0.8, 7.939], [7.446, 2.33, 9.716], [7.595, 7.414, 3.718], [6.304, 9.336, 10.154], [3.164, 3.104, 8.644], [1.057, 0.375, 5.238], [6.016, 9.387, 5.733], [4.452, 10.726, 10.523], [1.634, 8.225, 4.515], [3.624, 0.623, 1.608], [5.939, 3.758, 7.716], [11.122, 9.899, 0.427], [6.209, 7.143, 0.878], [3.625, 10.643, 4.382], [4.694, 2.904, 11.32], [6.741, 5.981, 9.65], [1.179, 5.858, 2.737], [3.685, 5.684, 0.708], [11.122, 0.832, 10.18], [9.866, 5.872, 9.465], [7.151, 5.476, 5.913], [9.949, 3.426, 11.306], [10.696, 3.369, 2.83], [1.051, 9.574, 7.129]]}}, "run_times": ["melt and quench on the learned potential PET-MAD-S 1.6 (with VASP's single points, to correct its pressure), 5 runs (100 atoms): 3,804 to 7,170 s each on 4 vCPUs (AMD EPYC, Intel Xeon).", "r²SCAN+rVV10 relaxation in VASP, 6 runs (99 to 100 atoms): 264 to 518 s each on 16 vCPUs (AMD EPYC, Intel Xeon).", "r²SCAN response to a field in VASP, 4 runs (99 to 100 atoms): 648 to 1,640 s each on 16 vCPUs (AMD EPYC, Intel Xeon).", "r²SCAN response to a field in VASP (again, by damped steps, as the Born charges had missed their sum rule), 3 runs (99 to 100 atoms): 915 to 2,924 s each on 16 vCPUs (AMD EPYC, Intel Xeon).", "r²SCAN+rVV10 force constants in VASP, 4 runs (99 to 100 atoms): 518 to 717 s each on 16 vCPUs (AMD EPYC, Intel Xeon).", "r²SCAN+rVV10 elastic constants in VASP, 6 runs (99 to 100 atoms): 817 to 1,442 s each on 16 vCPUs (AMD EPYC).", "HSE06 levels in VASP, 4 runs (99 to 100 atoms): 117 to 160 s each on 16 vCPUs (AMD EPYC).", "r²SCAN optical spectrum in VASP, 4 runs (99 to 100 atoms): 417 to 1,061 s each on 16 vCPUs (AMD EPYC).", "melt and quench on the learned potential PET-MAD-S 1.6 (99 atoms): 6,777 s on 4 vCPUs (AMD EPYC)."]}